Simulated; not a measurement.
{"formula": "RaCmF5", "space_group": "C2/c", "property": "refractive index and optical absorption", "method": {"name": "r²SCAN by independent particles, moved to HSE06's gap, without excitons, local fields, phonons or spin–orbit coupling", "program": "dft", "known_error": "We have no test on magnets, and in our tests on 54 other crystals with direct gaps over 1.2 eV, it missed the refractive index measured below the gap by 3% on average."}, "notes": ["In a magnet one shift for all transitions is crude, and those within an ion's own shell, which colour many such crystals, are missing. If p, d or f levels of Cm form a band edge, spin–orbit coupling mixes them, which can brighten a weak or forbidden transition, though not one that parity forbids, and can shrink the spread between polarisations. r²SCAN misplaces the f levels of Cm, so the transitions from or to them are unreliable.", "Spin–orbit coupling, which is left out, narrows the band gap by an estimated 0.87 eV, and may move the onsets by as much.", "The onsets share the error of HSE06's gap. We have no test on such magnets, and in our tests on four magnetic dioxides of actinides HSE06 missed the measured gap by 0.3 eV on average.", "The remaining notes are on the crystal's structure and ground state.", "Nearly all the compounds of Cm and Ra from which the hull is built are copies of like elements' compounds, so a missing competing phase is likelier than usual.", "The gap of a halide in r²SCAN is typically 25 to 35% too narrow, by our tests.", "With spin–orbit coupling a gap in r²SCAN is usually too narrow, so it needn't be nearer the real one than the gap without.", "r²SCAN can choose the wrong magnetic order, or give one to a crystal that really has none."], "caution": "The crystal's structure or ground state is in some doubt; see the notes after the results.", "structure": {"cell": {"a": 4.557, "b": 16.77, "c": 6.111, "beta": 92.47}, "sites": [["Ra", "4e", 0, 0.1734, 0.25], ["Cm", "4e", 0, 0.4257, 0.25], ["F", "4e", 0, 0.8802, 0.25], ["F", "8f", 0.0108, 0.315, 0.0098], ["F", "8f", 0.2276, 0.4644, 0.5932]], "relaxed_in": "r²SCAN", "starting_structure": "a guess, made by putting other elements into another crystal's structure, with its cell estimated from like compounds, by learned potentials and a fit to DFT's volumes"}, "values": {"refractive_index_at_long_wavelengths": 1.58, "electronic_permittivity": 2.5, "refractive_index_at_589_nm": 1.59, "refractive_index_at_589_nm_by_polarisation": {"at 34° from a": 1.58, "at 37° from c": 1.6, "along b": 1.6}, "birefringence_at_long_wavelengths": 0.013, "birefringence_at_589_nm": 0.013, "abbe_number": 95, "onset_of_direct_absorption_at_1_per_μm_eV": 7.1, "onset_above_band_gap_eV": 0.18, "onset_of_direct_absorption_at_10_per_μm_eV": 8.48, "direct_absorption_at_589_nm_per_μm": 0, "efficiency_of_an_ideal_solar_cell_0.5_μm_thick_by_direct_absorption_percent": 0.0}, "ground_state": {"method": "r²SCAN", "program": "dft", "energy_above_hull_meV_per_atom": 16, "magnetic_order": "antiferromagnetic"}, "notes_on_the_results": {"notes": ["Every transition is moved up by 2.08 eV, which makes the least direct gap 6.92 eV, as in HSE06. That is also its band gap.", "The transition across r²SCAN's least direct gap is forbidden or nearly so: its Kane energy 2|p|²/m is under 0.01 eV. The first transition at that point whose mean Kane energy is 1 eV or more lies 2.70 eV higher.", "Some polarisation reaches 1 per μm at 6.95 eV, and at 7.16 eV all of them do, a spread of 0.21 eV. The first polarisation lies at 31° from c and the last along b, 90° apart. In between, the strongest absorption falls back to 0.24 per μm, at 7.03 eV.", "Up to 14 eV, the mean ε₂, smoothed by 0.1 eV, has peaks of 0.18 at 7.3 eV, 0.92 at 8.6 eV and 3.3 at 13.5 eV.", "The remaining notes are on the crystal's structure and ground state.", "The ground state's band edges weren't searched for again with spin–orbit coupling, so its gap with that may be too wide."]}, "run_times": {"this_property": ["HSE06 single point with band energies (28 atoms, 8 k-points, bands at 1 k-point, spin-polarised): 4.6 min on 32 vCPUs (Intel Xeon).", "r²SCAN single point with independent-particle optics, 2 runs (28 atoms, 120 k-points, spin-polarised): 1.8 min (1 k-point for the optics, 126 empty bands) and 3.2 h (163 empty bands, k·p interpolation between the k-points) on 16 vCPUs.", "Together these used 55 vCPU-hours."]}}